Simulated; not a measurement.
{"material": "amorphous In₁₉Te₈₁", "family": "selector and phase-change alloys", "design": {"base": "Te", "second": "In", "second_percent": 19, "third": null, "third_percent": 0, "fourth": null, "fourth_percent": 0}, "nominal_atomic_percent": {"In": 19.0, "Te": 81.0}, "method": "One cell of this glass. A learned potential (a NEP) made a melt of about 100 atoms at 1400 K. The DFT code then cooled it on r²SCAN+rVV10's own forces, from 1200 to 300 K at 14 K/ps under 0.3 GPa, at Γ, with large-core PAW datasets, a cutoff of 300 eV, a smearing of 0.15 eV, steps of 12 fs and a loose convergence of the electrons. It then relaxed the atoms and the volume at 0 K, with its usual datasets. One cell's values scatter about the glass's. The load was chosen to bring six trial glasses near their measured densities when a learned potential cooled them. So fast a quench leaves more disorder than a real glass has, and the composition may really crystallise or unmix. The DFT code calculated the cells in r²SCAN+rVV10 at Γ, without spin. A cell counts as relaxed if no force is over 0.15 eV/Å. A learned potential proposes how the ions follow a strain or a field, and directions in which it slides are pinned. That can leave one cell's modulus a fifth too high. The moduli are Voigt's averages, an upper bound. Neighbours are counted within 0.4 Å of the sum of their covalent radii but not across four-membered rings, and their means are over the atoms. The mean bond length averages each kind of bond's median. The formation energy is from the elements' crystals, in the same build and at the same cutoff but on their own k-meshes, with no correction. The electrons' responses are plain r²SCAN's. ε∞ and the Born charges are by perturbation theory, on a shifted 2×2×2 mesh. The spectrum is the DFT code's, of independent electrons on a 2×2×2 mesh, with the empty bands raised by HSE06's shift. Tauc's line is fitted where α is 100,000 to 400,000 per cm. The index is at 1550 nm, from that spectrum alone. The index leaves out the defects' absorption, below the Tauc gap or under 0.25 eV in r²SCAN. From that cut up to the foot of the range of Tauc's fit, or to 0.2 eV above the cut if that is higher, ε₂ is capped by a curve of Tauc's form, (1 − cut/E)², which is scaled to meet the spectrum there, so that ε₂ falls to zero with no step. That shape is a choice. The cut, and the share of ε₂ that the cap keeps, are the whole glass's. A nearly gapless cell's index can be a fifth from the others'. In plain r²SCAN this cell's gap is 0.75 eV at Γ, but 0.55 eV on the spectrum's mesh, so a gap at Γ overstates its band gap.", "check_against_measurements": "None of these values has been checked against measurements.", "atoms_in_the_cell": {"In": 20, "Te": 83}, "density_g_per_cm3": 5.699, "youngs_modulus_gpa": null, "mean_coordination": 2.893, "mean_bond_length_angstrom": 2.851, "formation_energy_ev_per_atom": -0.108, "static_dielectric_constant": 32.025, "refractive_index": 4.029, "tauc_gap_ev": 0.92, "bulk_modulus_gpa": null, "shear_modulus_gpa": null, "electronic_dielectric_constant": 14.449, "hse06_gap_between_levels_at_gamma_ev": 1.074, "failures": [], "structure_relaxed_by_dft": {"cubic_cell_side_angstrom": 15.543, "positions_angstrom": {"In": [[6.673, 11.484, 6.347], [12.306, 4.251, 12.878], [13.118, 15.295, 3.531], [6.145, 11.144, 2.048], [4.427, 3.879, 3.559], [0.463, 3.931, 10.678], [0.817, 11.431, 14.039], [7.336, 7.981, 4.838], [11.225, 6.681, 5.737], [0.875, 13.929, 6.107], [12.033, 0.592, 9.941], [12.187, 9.517, 13.133], [6.365, 0.188, 0.293], [10.281, 11.484, 5.205], [9.508, 15.068, 6.856], [0.002, 2.601, 6.915], [14.455, 7.244, 10.044], [3.912, 3.101, 7.739], [3.139, 9.762, 9.11], [7.777, 15.198, 10.311]], "Te": [[9.096, 11.183, 11.831], [12.965, 3.073, 1.015], [12.769, 9.288, 9.172], [11.154, 14.47, 1.742], [8.55, 10.321, 0.849], [1.58, 10.749, 2.65], [4.725, 11.002, 11.231], [9.659, 5.979, 7.938], [9.658, 4.858, 13.674], [7.287, 13.24, 12.65], [0.718, 10.159, 7.799], [3.367, 12.91, 5.213], [4.912, 15.168, 9.978], [14.592, 4.135, 14.573], [6.011, 6.111, 2.619], [12.61, 4.447, 4.678], [13.043, 8.722, 6.14], [3.352, 5.02, 5.859], [8.808, 9.742, 6.915], [12.344, 12.684, 6.638], [14.833, 5.269, 6.714], [12.697, 7.615, 15.069], [10.883, 10.196, 2.802], [3.858, 0.331, 14.387], [9.42, 2.925, 1.003], [3.621, 7.097, 1.415], [10.744, 8.464, 10.945], [2.19, 4.53, 12.824], [14.226, 12.875, 4.519], [13.448, 0.694, 7.387], [13.199, 4.665, 10.24], [8.582, 4.508, 3.986], [4.82, 1.904, 11.532], [9.677, 7.131, 3.398], [7.397, 5.509, 6.413], [10.228, 13.885, 9.322], [13.322, 5.746, 2.369], [11.04, 11.814, 14.287], [0.55, 12.787, 8.668], [6.64, 2.934, 0.697], [5.209, 0.779, 6.662], [2.662, 12.722, 12.242], [6.738, 9.944, 14.061], [3.734, 6.107, 11.226], [15.417, 7.748, 12.675], [3.949, 12.992, 14.959], [4.34, 10.068, 0.092], [9.361, 0.793, 2.862], [6.013, 1.674, 4.127], [4.952, 7.737, 8.303], [14.959, 1.518, 12.737], [8.142, 13.502, 4.918], [11.396, 1.16, 5.443], [2.401, 8.671, 11.936], [8.977, 1.648, 12.065], [1.066, 8.098, 4.163], [15.005, 1.804, 2.977], [1.166, 6.213, 8.738], [14.911, 13.663, 15.234], [5.624, 3.952, 9.81], [7.858, 1.653, 7.937], [4.385, 12.337, 7.756], [1.41, 1.01, 5.045], [1.654, 1.882, 9.086], [10.035, 2.739, 9.664], [8.651, 14.872, 14.427], [13.921, 8.575, 3.435], [13.04, 13.307, 12.475], [14.739, 15.003, 10.774], [2.088, 1.036, 0.896], [7.777, 6.832, 11.616], [9.954, 7.297, 15.033], [5.223, 13.824, 2.092], [14.456, 10.818, 12.002], [1.34, 5.855, 2.436], [6.444, 7.156, 14.008], [3.072, 3.685, 1.029], [1.022, 13.574, 1.991], [6.846, 8.913, 9.982], [12.009, 1.352, 12.84], [5.276, 9.876, 4.435], [12.947, 11.897, 0.935], [0.649, 9.381, 0.388]]}}, "notes_on_the_results": {"why_null": "Values of youngs_modulus_gpa, bulk_modulus_gpa and shear_modulus_gpa that aren't known to be sound are left out."}, "run_times": ["melt and quench on a learned NEP in LAMMPS, and an anneal on PET-MAD-S 1.6, of which only 4 hot melts are used here, 6 runs (97 to 104 atoms): 622 to 675 s each on 4 vCPUs (AMD EPYC).", "r²SCAN+rVV10 dynamics in the DFT code, for one of a quench's four stages, 16 runs (97 to 104 atoms): 151 to 252 s each on one H100.", "r²SCAN+rVV10 relaxation, 4 runs (97 to 104 atoms): 129 to 179 s each on 8 vCPUs (AMD EPYC, Intel Xeon).", "r²SCAN optical spectrum and HSE06 levels in the DFT code, 4 runs (97 to 104 atoms): 181 to 542 s each on 16 vCPUs (AMD EPYC, Intel Xeon).", "r²SCAN+rVV10 elastic constants in the DFT code, with the ions' moves proposed by the learned potential PET-MAD-S 1.6, 4 runs (97 to 104 atoms): 261 to 750 s each on 16 vCPUs (AMD EPYC, Intel Xeon).", "r²SCAN response to a field in the DFT code, 4 runs (97 to 104 atoms): 24 to 42 s each on one H100.", "r²SCAN+rVV10 force constants in the DFT code, along moves proposed by the learned potential PET-MAD-S 1.6, 4 runs (97 to 104 atoms): 169 to 301 s each on 16 vCPUs (AMD EPYC, Intel Xeon)."]}